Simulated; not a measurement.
{"formula": "TaCoGe", "space_group": "Pnma", "property": "plasma frequency and Fermi velocity", "method": {"name": "r²SCAN", "program": "The DFT code and BoltzTraP2 26.3.1", "known_error": "In our tests on 28 metals, its plasma frequencies missed the measured ones by 13% in the median and were mostly too high, most of all in the magnets Fe and FeSn, at 1.7 and 2.6 times the measured."}, "notes": ["BoltzTraP2 interpolated the bands from 1400 irreducible k-points. The sums over the Fermi surface are at 300 K, without spin–orbit coupling. The plasma frequency is Drude's, unscreened. All electrons are taken to have one mean free path λ, which isn't calculated. Correlations that make electrons heavier are left out.", "The remaining notes are on the crystal's structure and ground state.", "A real form can lie above another if it is made at high pressure or temperature. DFT can also misrank two forms, as r²SCAN puts rutile above anatase, and hcp Co above bcc.", "r²SCAN puts the magnetic metals Cr, Fe and Co too low in energy beside many of their compounds, so one that has been made can seem unstable, most of all where that element is among its competing phases."], "caution": "Some of these results are doubtful; see the notes after them.", "structure": {"cell": {"a": 6.278, "b": 3.718, "c": 7.081}, "sites": [["Ta", "4c", 0.0205, 0.25, 0.1832], ["Co", "4c", 0.1394, 0.25, 0.5634], ["Ge", "4c", 0.2695, 0.25, 0.8819]], "relaxed_in": "r²SCAN", "starting_structure": "a calculated one from the Materials Project"}, "values": {"plasma_frequency_eV": 1.28, "rms_fermi_velocity_1e5_m_per_s": 1.97, "resistivity_times_mean_free_path_1e-16_ohm_m2": 66.2, "lowest_plasma_frequency_eV": 1.04, "highest_plasma_frequency_eV": 1.58, "resistivity_times_mean_free_path_along_best_axis_1e-16_ohm_m2": 47.8, "resistivity_times_mean_free_path_along_worst_axis_1e-16_ohm_m2": 83.1}, "ground_state": {"method": "r²SCAN", "program": "dft", "energy_above_hull_meV_per_atom": 111, "magnetic_order": "none"}, "notes_on_the_results": {"notes": ["The plasma frequency is 1.58 eV along b, 1.16 along c and 1.04 along a, with a root mean square of 1.28.", "The resistivity times λ is 47.8 × 10⁻¹⁶ Ω m² along b, 80.6 along c and 83.1 along a, with a harmonic mean of 66.2.", "In this method it has few carriers, whose number rests on a slight overlap of the bands, so these figures are only rough.", "The remaining notes are on the crystal's structure and ground state.", "The crystal lies 111 meV per atom above another structure of this formula, one from Alexandria in space group F-43m."]}, "run_times": {"this_property": ["r²SCAN single point with band energies, 8 runs (12 atoms, 280 k-points): from 8 s (bands at 90 k-points) to 34 s (bands at 700 k-points) on 16 vCPUs, summing to 2.5 min.", "BoltzTraP2, band interpolation and Boltzmann transport, 4 runs (12 atoms): from 2 s (6 bands, 90 irreducible k-points) to 11 s (7 bands, 1,400 irreducible k-points) on 4 vCPUs (Intel Xeon), summing to 20 s.", "Together these used 42 vCPU-minutes."]}}